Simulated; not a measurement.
{"formula": "Ba2Ho(BO3)2Cl", "space_group": "P2_1/m", "property": "point defect", "of": {"defect": "Si on B's site", "site": ["B", "2e", 0.6232, 0.25, 0.2733]}, "method": {"name": "HSE06 supercell at one k-point, with the atoms held where r²SCAN left them after a search in PBEsol, and corrected for its size", "program": "VASP 6.6.1, with our DFT code for the band gap and the permittivities, and pydefect 0.10.1 for the correction"}, "notes": ["Only the nearest neighbours are listed, so longer bonds may be left out.", "The remaining notes are on the crystal's structure and ground state.", "Ho is calculated as trivalent, with its 4f electrons held in the core, so their moment and levels are left out. Its PAW file is pslibrary's, regenerated with an added f projector that was set by agreement with VASP.", "The gap in r²SCAN is usually too narrow, but the 4f levels that are left out, above all Pr's and Tb's, can really lie inside a wide gap, and make the real one narrower still."], "caution": "Some of these results are doubtful; see the notes after them.", "structure": {"cell": {"a": 6.412, "b": 5.297, "c": 11.283, "beta": 96.17}, "sites": [["Ba", "2e", 0.0915, 0.25, 0.205], ["Ba", "2e", 0.3433, 0.25, 0.5757], ["Ho", "2e", 0.3484, 0.25, 0.9138], ["B", "2e", 0.6232, 0.25, 0.2733], ["B", "2e", 0.7898, 0.25, 0.9278], ["O", "2e", 0.4761, 0.25, 0.3531], ["O", "2e", 0.9938, 0.25, 0.9075], ["O", "4f", 0.2921, 0.5272, 0.764], ["O", "4f", 0.3255, 0.5303, 0.0649], ["Cl", "2e", 0.8513, 0.25, 0.5869]], "relaxed_in": "r²SCAN", "starting_structure": "a measured one from the Crystallography Open Database"}, "values": {"host_band_gap_eV": 5.82, "stable_charges": [1, -1], "further_charges_may_be_stable": true, "transition_levels": [{"charges": "+1/-1", "above_valence_band_eV": 4.33, "below_conduction_band_eV": 1.49}]}, "ground_state": {"method": "r²SCAN", "program": "our DFT code", "energy_above_hull_meV_per_atom": 0, "magnetic_order_without_4f_moments": "none"}, "notes_on_the_results": {"notes": ["Charges from +1 to −1 were calculated, in a supercell of 96 atoms whose images lie 12.4 Å apart. There, at one mean-value k-point, away from Γ, VASP relaxed 13 defect structures with PBEsol, and then, with r²SCAN, the best at each charge that the defect held. A relaxation stops, often at its first step in the second functional, once it is predicted to gain under 4 meV more in the first or 8 meV in the second, and that gain is counted. One that runs out of steps may have up to 50 meV left. The size correction (after Kumagai and Oba) uses a static permittivity of 9.4 to 12.7 by axis. Of two sites it is on the one that is lowest at a charge of +1, by 0.69 eV in PBEsol. Its other charges were started only there, and on another site its levels may differ.", "VASP then ran HSE06 on three of the defect's structures and on the perfect cell, with the atoms held. Those are the states that were stable in r²SCAN or might become so, and the hybrid hasn't tested any other charge. The valence-band top is the perfect cell's highest level, moved by r²SCAN's step from its k-point to the true top, and the gap of 5.8 eV is HSE06's by our DFT code. The 4f electrons of Ho are held in the core, so any band edge, level or trapping that they would bring is left out.", "As the Fermi level rises through the gap, the defect's charge goes from +1 to −1. (+1/−1) lies 4.33 eV above the valence-band top and 1.49 eV below the conduction-band bottom. It takes more than one electron at once, but there the charge 0 lies 0.02 eV higher, so near that a negative U isn't shown.", "Counting from the valence-band top, the study from r²SCAN's energies, in the same gap, has (+1/0) at 4.29 eV; (0/−1) at 4.37 eV.", "At a charge of +1, it has 4 O at 1.60 to 1.78 Å, where B had 3 O at 1.38 Å, and lies 0.7 Å off the site, and one O atom has moved 0.8 Å towards the defect's site. At a charge of −1, it has 3 O at 1.67 to 1.70 Å, where B had 3 O at 1.38 Å, and lies 0.5 Å off the site, and one O atom has moved 0.9 Å off its site.", "HSE06 often makes so wide a gap too narrow, by a few tenths of an eV or, in the widest, by over 2 eV, so levels may lie further from one edge or both than is given, and one just inside the true gap may be missed."], "on_the_method": {"known_error": "Twenty donors' levels were 0.13 eV from measured ones on average, but the eight deeper than 0.1 eV were 0.3 off and the worst 1.2."}}, "run_times": {"this_property": ["Our DFT code, r²SCAN single point (24 atoms, 24 k-points): 29 s on 4 vCPUs (Intel Xeon).", "Our DFT code, HSE06 single point with band energies (24 atoms, 18 k-points, bands at 1 k-point): 70 s on 16 vCPUs (AMD EPYC).", "Our DFT code, r²SCAN single point with band energies (24 atoms, 64 k-points, bands at 4 k-points): 10 s on 16 vCPUs (AMD EPYC).", "Our DFT code, r²SCAN DFPT Γ-point phonons, permittivity and Born charges with their ground state (24 atoms, 24 k-points): 9.2 min on 16 vCPUs (AMD EPYC).", "pydefect, finite-size charge corrections, 13 runs: 2 to 5 s each on 4 vCPUs, summing to 34 s.", "Its runs, timed or not, include those on the perfect crystal, and the semilocal search for the defect's structures."]}}